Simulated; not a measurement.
{"formula": "Ba2PtBi6", "space_group": "P-3m1", "property": "plasma frequency and Fermi velocity", "method": {"name": "r²SCAN+rVV10", "program": "The DFT code and BoltzTraP2 26.3.1", "known_error": "In our tests on 28 metals, its plasma frequencies missed the measured ones by 13% in the median and were mostly too high, most of all in the magnets Fe and FeSn, at 1.7 and 2.6 times the measured."}, "notes": ["BoltzTraP2 interpolated the bands from 677 irreducible k-points. The sums over the Fermi surface are at 300 K, without spin–orbit coupling. The plasma frequency is Drude's, unscreened. All electrons are taken to have one mean free path λ, which isn't calculated. Correlations that make electrons heavier are left out."], "structure": {"cell": {"a": 7.263, "c": 6.29}, "sites": [["Ba", "2d", "1/3", "2/3", 0.2138], ["Pt", "1a", 0, 0, 0], ["Bi", "6i", 0.1728, 0.8272, 0.7127]], "relaxed_in": "r²SCAN+rVV10", "starting_structure": "a calculated one from the Alexandria database"}, "values": {"plasma_frequency_eV": 3.51, "rms_fermi_velocity_1e5_m_per_s": 4.45, "resistivity_times_mean_free_path_1e-16_ohm_m2": 20.3, "lowest_plasma_frequency_eV": 2.94, "highest_plasma_frequency_eV": 3.76, "resistivity_times_mean_free_path_along_best_axis_1e-16_ohm_m2": 17.7, "resistivity_times_mean_free_path_along_worst_axis_1e-16_ohm_m2": 29.0}, "ground_state": {"method": "r²SCAN+rVV10", "program": "dft", "energy_above_hull_meV_per_atom": 97, "magnetic_order": "none"}, "notes_on_the_results": {"notes": ["The plasma frequency is 3.76 eV in the ab plane and 2.94 along c, with a root mean square of 3.51. On their own k-mesh, these sums have 0.76 states per eV and atom at the Fermi level.", "The resistivity times λ is 17.7 × 10⁻¹⁶ Ω m² in the ab plane and 29.0 along c, with a harmonic mean of 20.3."]}, "run_times": {"this_property": ["r²SCAN+rVV10 single point with band energies, 7 runs (9 atoms, 180 k-points): from 10 s (bands at 51 k-points) to 25 s (bands at 320 k-points) on 16 vCPUs (AMD EPYC), summing to 2.2 min.", "BoltzTraP2, band interpolation and Boltzmann transport, 4 runs (9 atoms, 6 bands): from 4 s (51 irreducible k-points) to 6 s (677 irreducible k-points) on 4 vCPUs (AMD EPYC), summing to 20 s.", "Together these used 36 vCPU-minutes."]}}